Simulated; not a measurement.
{"formula": "La5Fe2B6", "space_group": "R-3m", "property": "plasma frequency and Fermi velocity", "method": {"name": "r²SCAN", "program": "The DFT code and BoltzTraP2 26.3.1", "known_error": "In our tests on 28 metals, its plasma frequencies missed the measured ones by 13% in the median and were mostly too high, most of all in the magnets Fe and FeSn, at 1.7 and 2.6 times the measured."}, "notes": ["BoltzTraP2 interpolated the bands from 338 irreducible k-points. The sums over the Fermi surface are at 300 K, without spin–orbit coupling. The plasma frequency is Drude's, unscreened. All electrons are taken to have one mean free path λ, which isn't calculated. Correlations that make electrons heavier are left out.", "These are the figures of the magnetic order that is given, and can change much with that order.", "The remaining notes are on the crystal's structure and ground state.", "r²SCAN puts the magnetic metals Cr, Fe and Co too low in energy beside many of their compounds, so one that has been made can seem unstable, most of all where that element is among its competing phases.", "r²SCAN can give a metal moments that are too large, or that the real one lacks, and can choose the wrong order."], "structure": {"cell": {"a": 5.454, "c": 26.395}, "sites": [["La", "3a", 0, 0, 0], ["La", "6c", 0, 0, 0.248], ["La", "6c", 0, 0, 0.4199], ["Fe", "6c", 0, 0, 0.1221], ["B", "18g", 0.3334, 0, 0.5]], "relaxed_in": "r²SCAN", "starting_structure": "a calculated one, made by putting other elements into a structure from the Materials Project or the Crystallography Open Database and relaxing it with the learned potential PET-OMat"}, "values": {"plasma_frequency_eV": 1.3, "rms_fermi_velocity_1e5_m_per_s": 1.62, "resistivity_times_mean_free_path_1e-16_ohm_m2": 50.0, "lowest_plasma_frequency_eV": 1.27, "highest_plasma_frequency_eV": 1.34, "resistivity_times_mean_free_path_along_best_axis_1e-16_ohm_m2": 45.5, "resistivity_times_mean_free_path_along_worst_axis_1e-16_ohm_m2": 52.6}, "ground_state": {"method": "r²SCAN", "program": "dft", "energy_above_hull_meV_per_atom": 21, "magnetic_order": "antiferromagnetic"}, "notes_on_the_results": {"notes": ["The plasma frequency is 1.27 eV in the ab plane and 1.34 along c, with a root mean square of 1.30. On their own k-mesh, these sums have 0.43 states per eV and atom at the Fermi level.", "The resistivity times λ is 52.6 × 10⁻¹⁶ Ω m² in the ab plane and 45.5 along c, with a harmonic mean of 50.0."]}, "run_times": {"this_property": ["r²SCAN single point with band energies, 7 runs (26 atoms, 256 k-points, spin-polarised): from 32 s (bands at 24 k-points) to 3.4 min (bands at 320 k-points) on 16 vCPUs (AMD EPYC), summing to 15 min.", "BoltzTraP2, band interpolation and Boltzmann transport, 4 runs (26 atoms, 18 bands): from 4 s (24 irreducible k-points) to 6 s (338 irreducible k-points) on 4 vCPUs (AMD EPYC), summing to 19 s.", "Together these used 4.0 vCPU-hours."]}}